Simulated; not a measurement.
{"formula": "GaAlTe3", "space_group": "Cc", "property": "point defect", "of": {"defect": "Al on Ga's site"}, "method": {"name": "HSE06 supercell at one k-point, with the atoms held where r²SCAN+rVV10 left them after a search in PBEsol, and corrected for its size", "program": "VASP 6.6.1, with our DFT code for the band gap and the permittivities, and pydefect 0.10.1 for the correction"}, "notes": ["Charges from +2 to −2 were calculated, in a supercell of 50 atoms whose images lie 11.7 Å apart. There, at one mean-value k-point, away from Γ, VASP relaxed 16 defect structures with PBEsol, and then, with r²SCAN+rVV10, the best at each charge that the defect held. A relaxation stops, often at its first step in the second functional, once it is predicted to gain under 4 meV more in the first or 8 meV in the second, and that gain is counted. One that runs out of steps may have up to 50 meV left. The size correction (after Kumagai and Oba) uses a static permittivity of 10.7 to 13.4 by axis.", "An electron that might trap itself beside it wasn't sought. Only the nearest neighbours are listed, so longer bonds may be left out.", "The remaining notes are on the crystal's structure and ground state.", "Without spin–orbit coupling, a narrow gap in r²SCAN+rVV10 of a compound of Sb, Te, Hg or Tl can be too wide as well as too narrow.", "With spin–orbit coupling a gap in r²SCAN+rVV10 is usually too narrow, so it needn't be nearer the real one than the gap without."], "caution": "Some of these results are doubtful; see the notes after them.", "structure": {"cell": {"a": 7.243, "b": 12.686, "c": 7.218, "beta": 108.55}, "sites": [["Ga", "4a", 0, 0.2505, 0], ["Al", "4a", 0.0284, 0.0866, 0.5042], ["Te", "4a", 0.3623, 0.4225, 0.6183], ["Te", "4a", 0.3894, 0.2375, 0.1119], ["Te", "4a", 0.3994, 0.083, 0.6456]], "relaxed_in": "r²SCAN+rVV10", "starting_structure": "a calculated one, made by putting other elements into a structure from the Materials Project or the Crystallography Open Database and relaxing it with the learned potential PET-OMat"}, "values": {"host_band_gap_eV": 1.4, "stable_charges": [0], "transition_levels": []}, "ground_state": {"method": "r²SCAN+rVV10", "program": "our DFT code", "energy_above_hull_meV_per_atom": 2, "magnetic_order": "none"}, "notes_on_the_results": {"notes": ["VASP then ran HSE06 on one of the defect's structures and on the perfect cell, with the atoms held. Those are the states that were stable in r²SCAN or might become so, and the hybrid hasn't tested any other charge. The valence-band top is the perfect cell's highest level, moved by r²SCAN's step from its k-point to the true top, and the gap of 1.4 eV is HSE06's by our DFT code. These values leave out spin–orbit coupling, which narrows the ground state's gap by 0.15 eV.", "The defect is neutral at every Fermi level, with no level found in the gap. No positive state was found to be stable in the gap. No negative state was found to be stable in the gap.", "Counting from the valence-band top, the study from r²SCAN+rVV10's energies, in the same gap, has no level in the gap.", "At a charge of 0, it has 4 Te at 2.56 to 2.67 Å, where Ga had 4 Te at 2.57 to 2.68 Å.", "At a charge of −2 at least one starting structure didn't settle, or rearranged the whole cell, and is left out."], "on_the_method": {"known_error": "This sort of defect wasn't checked systematically, but donors' levels deeper than 0.1 eV were 0.3 eV from measured ones on average, and anion vacancies' 0.5 eV."}}, "run_times": {"this_property": ["Our DFT code, r²SCAN single point, 2 runs (10 atoms): 13 s (36 k-points) and 28 s (5×5×5 k-mesh) on 4 vCPUs.", "Our DFT code, r²SCAN single point with band energies (10 atoms, 36 k-points, bands at 79 k-points): 13 s on 16 vCPUs (AMD EPYC).", "Our DFT code, r²SCAN single point with band energies, 3 runs (10 atoms, 36 k-points): from 18 s (bands at 10 k-points) to 29 s (bands at 45 k-points) on 4 vCPUs (AMD EPYC), summing to 69 s.", "Our DFT code, HSE06 single point with band energies (10 atoms, 60 k-points, bands at 4 k-points): 3.8 min on 16 vCPUs (Intel Xeon).", "Our DFT code, r²SCAN single point with band energies (10 atoms, 4×4×4 k-mesh, bands at 4 k-points): 19 s on 4 vCPUs (Intel Xeon).", "Our DFT code, r²SCAN DFPT Γ-point phonons, permittivity and Born charges with their ground state (10 atoms, 80 k-points, 7×7×7 k-mesh for the density and further k-points of its own for the field's response): 6.0 min on 16 vCPUs (Intel Xeon).", "pydefect, finite-size charge corrections, 14 runs: 1 to 3 s each on 4 vCPUs, summing to 31 s.", "Its runs, timed or not, include those on the perfect crystal, and the semilocal search for the defect's structures."]}}